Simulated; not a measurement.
{"material": "perovskite BaTiO₃ with 4 Zr for Ti in 8 formula units, with its cations in a quasi-random order, stress-free", "wanted": "its permittivity, soft modes and gap, as a capacitor's dielectric", "series": ["perovskite ATiO₃ with 4 Zr for Ti in 8 formula units, with its cations in a quasi-random order, stress-free: A changes", "perovskite BaTiO₃ with n times 1 Zr for Ti, with its cations in a quasi-random order, stress-free: the share changes", "perovskite BaTiO₃ with 4 M for Ti in 8 formula units, with its cations in a quasi-random order, stress-free: M changes"], "method": "Plane-wave PAW DFT in VASP 6.6.1 (a patched build, r10), at 0 K and without spin, in a neutral periodic cell, Ba₈Ti₄Zr₄O₂₄. It has a cutoff of 600 eV, mostly the GW potentials, a correction for Pulay stress, and 8 k-points, moved a quarter of a step off Γ. Its cations' order is the one in that cell whose pair correlations are nearest to a random alloy's. The learned potential PET-MAD searched for distortions from 34 shaken starts, and PBEsol relaxed its lowest minimum. As the cell repeats, its added Zr atoms form an endless network of sites under 4 Å apart. Each functional relaxed the atoms and the lattice itself, and went on downhill wherever a vibration at Γ was unstable, alone or with a strain, whose stiffness was taken from the learned potential. So only distortions with this cell's period were tried. Force constants are by central differences: along all 117 directions in PBEsol, and along the soft and polar ones (18 in r²SCAN+rVV10 and 18 in the LDA) in the others, with PBEsol's between the rest. Optical permittivities and Born charges are by perturbation theory, which VASP doesn't have for meta-GGAs. So each permittivity that is labelled r²SCAN+rVV10 has that functional's structure and forces, but PBEsol's optical part and Born charges on that structure. For fields of 1 MV/cm, the atoms are relaxed at fixed strain under the field's forces on their zero-field Born charges, with the symmetry that the field leaves. Gaps are on a finer mesh through Γ. A hybrid's is for the r²SCAN+rVV10 structure, as PBEsol's gap there plus the hybrid's change from it on a coarse mesh. The dielectric-dependent hybrid is PBE0 with its share of exact exchange set to 1 over PBEsol's mean optical permittivity there.", "definitions": "Permittivities are relative and at fixed strain, for one domain with classical ions at 0 K, and have no part from moving walls, hopping defects or carriers. a, b and c are the conventional axes of the ideal perovskite structure, as this cell deforms them. Where it shears them, values along a, b and c are along the three perpendicular directions that lie nearest to them. A mean is a third of the trace. A numerical range is for every force constant being 0.1 eV/Å² stiffer or softer, and a permittivity is given as over a value where a direction that carries a dipole is too flat to resolve. The permittivity between two fields is the change in electric displacement over the change in field, each applied to the relaxed cell. An axis's soft mode is the lowest transverse vibration that gives at least a tenth of the ions' permittivity along it, or else the one that gives most. Where several give about a tenth, a slight change in the forces can change which that is. A negative frequency is an imaginary one. A polar distortion is one that allows a polarisation which the ions on their ideal sites wouldn't, and may be only a dopant's off-centring. Shifts are from the nearest ideal sites, less the anions' mean shift. Their polarisation has no part from the electrons, and includes that of the atoms that move around a dopant or vacancy, which isn't ferroelectricity. Space groups hold within 0.012 Å, and coordinations are Hoppe's effective ones. A cell's framework is the bonds of the cations on Ti's sites, up to 1.3 times each one's mean length. The cell counts as its phase while it keeps most of the ideal framework's bonds, gains few others, and keeps roughly its shape, so it may be tilted, distorted, or rebuilt around a dopant.", "known_errors": ["Against measurements, where the first method is judged by marks that were set beforehand. In these checks alone, a cell with any polar distortion counts as having a 1/ε of 0, since none of the measured crystals is ferroelectric.", "1/ε of titanates and KTaO₃ at room temperature, in r²SCAN+rVV10, PBEsol and the LDA: 5 values are off by a mean 46%, 61% and 32%, or with signs −43%, −61% and −12% (mark 20%). That misses. Scored again afterwards, with each polar cell's own permittivity: 5 values are off by a mean 36%, 42% and 32%, or with signs −33%, −41% and −12%.", "1/ε of rutile, titanates and BaZrO₃ under 50 K, in r²SCAN+rVV10, PBEsol and the LDA: 6 values are off by a mean 32%, 49% and 31%, or with signs −27%, −49% and −2.7% (mark 20%). That misses.", "1/ε between undoped oxides or their axes, in r²SCAN+rVV10, PBEsol and the LDA: 20 changes are off by 23%, 24% and 26% of their mean size (mark 50%); the sign is right in 20, 20 and 20 of 20 (mark 80%). That passes. Scored again afterwards, with each polar cell's own permittivity: 20 changes are off by 24%, 26% and 26% of their mean size; the sign is right in 20, 19 and 20 of 20.", "1/ε with doping or alloying, in rutile, perovskites and MgO, where Al in rutile has only a sign, in r²SCAN+rVV10, PBEsol and the LDA: 7 changes are off by 132%, 122% and 136% of their mean size (mark 50%); the sign is right in 8, 5 and 7 of 10 (mark 80%). That misses. Scored again afterwards, with each polar cell's own permittivity: 7 changes are off by 62%, 72% and 63% of their mean size; the sign is right in 8, 6 and 7 of 10.", "Whether a crystal, alloy or strained film is ferroelectric when cold, in r²SCAN+rVV10, PBEsol and the LDA: it's right in 17, 15 and 17 of 19 (mark 80%). That passes.", "SrTiO₃'s permittivity between ±1 MV/cm at room temperature, from a fit that is probably extrapolated, and which of two directions in rutile a field lowers more, in r²SCAN+rVV10, PBEsol and the LDA: 1 value is off by 39%, 54% and 17%, or with signs 39%, 54% and 17% (mark 30%); the sign is right in 1, 1 and 1 of 1 (mark 100%). That misses.", "Undoped oxides' soft modes at room temperature, in r²SCAN+rVV10, PBEsol and the LDA: 11 values are off by a mean 17%, 27% and 15%, or with signs −14%, −27% and −9% (mark 15%). That misses.", "Undoped oxides' lattice constants at room temperature, in r²SCAN+rVV10, PBEsol and the LDA: 12 values are off by a mean 0.2%, 0.3% and 1.2%, or with signs −0.2%, −0.3% and −1.2% (mark 0.5%). That passes.", "Undoped oxides' optical permittivity, which for the first method is PBEsol's on its structure, in r²SCAN+rVV10, PBEsol and the LDA: 7 values are off by a mean 15%, 16% and 15%, or with signs 15%, 16% and 15% (mark 10%). That misses.", "Undoped oxides' gaps, mostly optical ones, in HSE06, the dielectric-dependent hybrid, r²SCAN+rVV10, PBEsol and the LDA: 18 values are off by a mean 8%, 6%, 29%, 42% and 40%, or with signs −2.6%, 3.0%, −29%, −42% and −40% (mark 10%); 11 changes are off by 38%, 20%, 38%, 48% and 43% of their mean size (mark 50%); the sign is right in 10, 11, 10, 9 and 10 of 11 (mark 80%). That passes.", "A ferroelectric cell's permittivity is that of one frozen domain. So a dopant or strain that makes it more polar can lower it here, and yet raise it at room temperature, by bringing the Curie point nearer. No such permittivity has a check against measurements.", "A finer k-mesh moved a soft mode's force constant by up to 0.1 eV/Å² in rutile, anatase and SrTiO₃, which is about 3% of a permittivity of 100, and 30% of one of 1,000. Equivalent axes can differ by as much. Four cases were repeated whole on finer meshes, which moved their gaps by under 1%.", "In the first 63 repeats in Quantum ESPRESSO, with other potentials, PBEsol's 1/ε differed by a median 3%. Soft crystals differed more: KTaO₃'s permittivity was about 330 here and 2,500 there, and BaO's 109 and 75.", "A doped cell is one arrangement, and not an average over them. So the arrangement, and the cell's shape, can decide the sign of a change, and of a trend with the share.", "The learned potential slightly favours polar forms. Of the first 135 cells that were searched again from another seed, two ended lower, by 1 and 4 meV per formula unit. "], "doubts": ["Some of these results are doubtful; see the notes after them."], "static_permittivity_along_a_b_c": {"r²SCAN+rVV10": [72.4, 72.4, 64.2], "PBEsol": [89.2, 89.2, 76.9]}, "mean_static_permittivity": {"r²SCAN+rVV10": 69.6, "PBEsol": 85.1}, "principal_static_permittivities": {"r²SCAN+rVV10": [62.7, 71.6, 74.6], "PBEsol": [73.7, 86.3, 95.3]}, "optical_permittivity_along_a_b_c": {"PBEsol on the r²SCAN+rVV10 structure": [5.32, 5.32, 5.36], "PBEsol": [5.33, 5.33, 5.36]}, "along b (the most polarisable axis in PBEsol)": {"static_permittivity's_numerical_range": {"r²SCAN+rVV10": [68.7, 76.5], "PBEsol": [83.1, 96.5]}, "permittivity_between_fields_of_±1_MV_per_cm": {"r²SCAN+rVV10": 67.0, "PBEsol": 83.5}, "polarisation_gained_in_each_field_uC_per_cm2": {"r²SCAN+rVV10": [5.21, 6.49], "PBEsol": [5.78, 8.82]}, "energy_stored_in_each_field_J_per_cm3": {"r²SCAN+rVV10": [2.44, 3.14], "PBEsol": [2.62, 4.1]}}, "soft_mode_along_a_b_c_per_cm": {"r²SCAN+rVV10": [109, 109, 118], "PBEsol": [101, 101, 107]}, "its_share_of_the_ions'_permittivity": {"r²SCAN+rVV10": [0.23, 0.23, 0.47], "PBEsol": [0.3, 0.3, 0.55]}, "the_cell's_lowest_and_highest_optical_vibration_per_cm": {"PBEsol": [55, 831]}, "gap_eV": {"r²SCAN+rVV10": 3.03, "PBEsol": 2.61, "HSE06": 4.16, "dielectric-dependent hybrid": 4.34}, "dielectric-dependent_hybrid's_share_of_exact_exchange": 0.188, "space_group": {"r²SCAN+rVV10": "Cc, with a polar distortion", "PBEsol": "Cc, with a polar distortion", "LDA": "Cc, with a polar distortion"}, "a_b_c_A": {"r²SCAN+rVV10": [4.108, 4.108, 4.103], "PBEsol": [4.095, 4.095, 4.09]}, "angles_deg": {"r²SCAN+rVV10": [89.9, 90.1, 90.0], "PBEsol": [89.9, 90.1, 90.0]}, "volume_per_formula_unit_A3": {"r²SCAN+rVV10": 69.22, "PBEsol": 68.57}, "mean_polar_shift_of_Ti_along_a_b_c_A": {"r²SCAN+rVV10": [-0.091, 0.091, 0.077], "PBEsol": [-0.097, 0.097, 0.079]}, "polarisation_of_the_ions'_shifts_by_formal_charges_uC_per_cm2": {"r²SCAN+rVV10": 11.7, "PBEsol": 13.1}, "mean_angle_at_the_anions_that_join_octahedra_deg": {"r²SCAN+rVV10": 175.4, "PBEsol": 174.9}, "what_explains_them_in_r²SCAN+rVV10": {"by_element": {"Ba": {"mean_bond_A": 2.9, "shortest_bond_A": 2.811, "coordination": 11.9, "largest_shift_A": 0.1, "mean_PBEsol_born_charge_along_a_b_c_e": [2.77, 2.77, 2.76]}, "Ti": {"mean_bond_A": 1.944, "shortest_bond_A": 1.825, "coordination": 4.9, "largest_shift_A": 0.18, "mean_PBEsol_born_charge_along_a_b_c_e": [5.72, 5.72, 5.86]}, "Zr": {"mean_bond_A": 2.086, "shortest_bond_A": 2.041, "coordination": 5.9, "largest_shift_A": 0.05, "mean_PBEsol_born_charge_along_a_b_c_e": [6.38, 6.38, 6.44]}, "O": {"largest_shift_A": 0.1, "mean_PBEsol_born_charge_along_a_b_c_e": [-2.94, -2.94, -2.97]}}, "framework's_bonds": {"ideal": 48, "lost": 0, "new": 0}, "valence_edge": {"over_the_mean_potential_at_the_oxygen_cores_eV": 121.92, "elements'_shares": {"O": 0.99}}, "conduction_edge": {"over_the_mean_potential_at_the_oxygen_cores_eV": 124.95, "elements'_shares": {"Ti": 0.78, "Zr": 0.11, "O": 0.08}}}, "changes": {"from": "perovskite BaTiO₃, stress-free", "1000 over the mean static permittivity": {"r²SCAN+rVV10": -6.1, "PBEsol": -6.1, "methods_agree_on_the_sign": "no"}, "the permittivity between fields of ±1 MV/cm along the most polarisable axis": {"r²SCAN+rVV10": 13.6, "PBEsol": 17.1, "methods_agree_on_the_sign": "no"}, "the gap, in eV": {"r²SCAN+rVV10": 0.28, "PBEsol": 0.29, "HSE06": 0.29, "methods_agree_on_the_sign": "yes"}}, "r²SCAN+rVV10_structure": {"cell_A": [[8.215, -0.002, -0.005], [-0.002, 8.215, 0.005], [-0.005, 0.005, 8.206]], "fractional_positions": {"Ba": "0.0021 0.0077 0.0030; 0.0013 0.0063 0.5008; 0.0023 0.4975 0.0026; 0.0025 0.4977 0.5026; 0.4942 0.0065 0.0012; 0.4935 0.0058 0.5012; 0.4937 0.4987 0.0008; 0.4923 0.4979 0.5030", "Ti": "0.2364 0.2512 0.2636; 0.2488 0.2636 0.7636; 0.2474 0.7677 0.7511; 0.7323 0.2526 0.2511", "Zr": "0.2503 0.7510 0.2505; 0.7490 0.2497 0.7505; 0.7501 0.7521 0.2508; 0.7479 0.7499 0.7508", "O": "0.2521 0.2480 0.9897; 0.0148 0.2501 0.2483; 0.2546 0.0087 0.2465; 0.2520 0.2479 0.4897; 0.0101 0.2455 0.7467; 0.2496 0.9912 0.7480; 0.2503 0.7477 0.9910; 0.0019 0.7491 0.2494; 0.2545 0.4899 0.2467; 0.2501 0.7474 0.5071; 0.0104 0.7466 0.7498; 0.2499 0.4852 0.7483; 0.7526 0.2499 0.0071; 0.5088 0.2504 0.2480; 0.7533 0.0099 0.2499; 0.7523 0.2497 0.4910; 0.4913 0.2454 0.7465; 0.7510 0.0001 0.7495; 0.7508 0.7490 0.0004; 0.4999 0.7490 0.2495; 0.7534 0.4896 0.2498; 0.7510 0.7492 0.5004; 0.4901 0.7467 0.7499; 0.7509 0.4981 0.7494"}}, "notes_on_the_results": {"doubts": ["In r²SCAN+rVV10, PBEsol and the LDA the cell is polar, so its permittivity may be a frozen ferroelectric's, and far from that at room temperature."]}, "run_times": ["a search with the learned potential PET-MAD, 3 runs (20 to 40 atoms): 70 to 144 s each on 16 vCPUs (AMD EPYC, Intel Xeon).", "PBEsol relaxation in VASP, 2 runs (40 atoms): 377 to 461 s each on 32 vCPUs (AMD EPYC).", "PBEsol forces on displaced atoms in VASP, 7 runs (40 atoms): 1,826 to 6,466 s each on 32 vCPUs (AMD EPYC, Intel Xeon).", "r²SCAN+rVV10 relaxation in VASP, 2 runs (40 atoms): 1,609 to 1,986 s each on 32 vCPUs (AMD EPYC).", "PBEsol permittivity and Born charges by perturbation theory in VASP, 2 runs (40 atoms): 1,394 to 2,882 s each on 32 vCPUs (AMD EPYC, Intel Xeon).", "r²SCAN+rVV10 forces on displaced atoms in VASP, 5 runs (40 atoms): 1,036 to 1,687 s each on 32 vCPUs (AMD EPYC).", "r²SCAN+rVV10 relaxation under constant forces in VASP, 3 runs (40 atoms): 1,017 to 1,394 s each on 32 vCPUs (AMD EPYC).", "r²SCAN+rVV10 levels on a fine mesh in VASP (40 atoms): 700 s on 32 vCPUs (Intel Xeon).", "PBEsol relaxation under constant forces in VASP, 2 runs (40 atoms): 652 to 694 s each on 32 vCPUs (AMD EPYC).", "PBEsol levels on a fine mesh in VASP, 2 runs (40 atoms): 638 to 654 s each on 32 vCPUs (AMD EPYC, Intel Xeon).", "LDA relaxation in VASP (40 atoms): 461 s on 32 vCPUs (AMD EPYC).", "LDA forces on displaced atoms in VASP, 3 runs (40 atoms): 292 to 878 s each on 32 vCPUs (AMD EPYC, Intel Xeon).", "LDA permittivity and Born charges by perturbation theory in VASP (40 atoms): 2,257 s on 32 vCPUs (AMD EPYC).", "LDA relaxation under constant forces in VASP, 2 runs (40 atoms): 500 to 554 s each on 32 vCPUs (AMD EPYC, Intel Xeon).", "LDA levels on a fine mesh in VASP (40 atoms): 733 s on 32 vCPUs (AMD EPYC).", "HSE06 single point in VASP, 3 runs (20 to 40 atoms): 317 to 1,660 s each on 32 vCPUs (AMD EPYC).", "dielectric-dependent hybrid single point in VASP (40 atoms): 796 s on 32 vCPUs (AMD EPYC).", "PBEsol relaxation in VASP, 8 runs (20 atoms): 161 to 1,376 s each on 16 vCPUs (AMD EPYC, Intel Xeon).", "PBEsol forces on displaced atoms in VASP, 3 runs (20 atoms): 767 to 1,087 s each on 16 vCPUs (AMD EPYC).", "r²SCAN+rVV10 relaxation in VASP, 3 runs (20 atoms): 628 to 1,271 s each on 16 vCPUs (AMD EPYC, Intel Xeon).", "PBEsol permittivity and Born charges by perturbation theory in VASP, 2 runs (20 atoms): 784 to 1,120 s each on 16 vCPUs (AMD EPYC, Intel Xeon).", "r²SCAN+rVV10 forces on displaced atoms in VASP, 4 runs (20 atoms): 716 to 1,099 s each on 16 vCPUs (AMD EPYC).", "LDA relaxation in VASP, 2 runs (20 atoms): 174 to 296 s each on 16 vCPUs (AMD EPYC, Intel Xeon).", "LDA forces on displaced atoms in VASP, 2 runs (20 atoms): 508 to 547 s each on 16 vCPUs (AMD EPYC).", "PBEsol levels on a fine mesh in VASP, 2 runs (20 atoms): 147 to 291 s each on 16 vCPUs (AMD EPYC, Intel Xeon)."]}